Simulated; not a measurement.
{"molecule": "Rh(NO)", "what": "How nitrosylrhodium ionises, takes up an electron and breaks into ions, in the gas", "formula": "NORh", "ligands": {"NO": "nitrosyl"}, "about": "Each species is calculated as one molecule in vacuum, in its lowest form found. Molecules are chosen to fill series, and some have never been made.", "series": ["The ions of M(NO), in the gas", "The ions of RhL (L neutral), in the gas", "The ions of Rh(CO)ₙ(NO), in the gas", "Ions by the loss of NO from M(NO), in the gas", "Ions by the loss of L from RhL (L neutral), in the gas", "Ions by the loss of NO from Rh(CO)ₙ(NO), in the gas"], "method": {"program": "PySCF 2.15.1, with density fitting. Our own code converges most of its orbitals, by direct minimisation, moves the atoms, and does some of its sums in a faster order.", "structures": "Relaxed in ωB97X-D3(BJ) and def2-TZVP (def2-SVP on C and H past 12 atoms), with core potentials beyond Kr, and with diffuse s and p functions for an anion. Differences of its forces gave the harmonic vibrations. Hirshfeld's charges and spins rest on spherical, spin-restricted Hartree–Fock atoms in their ground configurations, with fractional fillings.", "search": "A neutral's shapes, conformers and spins were searched with the learned potential OrbMol-v2, and then with DFT. Each ion was relaxed in its likely spins, first in def2-SVP, from the neutral's structure, from forms that the potential proposed and, with up to 8 atoms, from stretched and bent ones. It's the lowest form that any start reached, even if its bonds changed. Other isomers weren't searched for, and may lie lower.", "energies": "Differences of single points on those structures, with all electrons and scalar relativity (X2C), in x2c-TZVPPall with diffuse s, p and d functions (on H, x2c-TZVPall with a diffuse s). Each electronic state is the lowest found in ωB97X-D3(BJ), and the other methods start from it. Open shells are unrestricted, and so is a singlet where that was found to lower it. The main method is ωB97M-V, whose VV10 term is added after convergence, and B2GP-PLYP is a double hybrid. Each species has the spin that is lowest in ωB97M-V, unless all three other functionals put another lower. PBE0, and r²SCAN more so, tend to spread a hole or an extra electron too widely, which makes such ions too stable. An anion counts only if it holds its electron, in ωB97M-V and at its own structure, since the energy of one that doesn't depends on the basis.", "CCSD(T)": "On BHandHLYP's determinant of the same state, in x2c-QZVPPall with diffuse s to f functions (on H, x2c-TZVPPall with diffuse s and p). The empty orbitals are cut to the natural ones with fillings over about 10⁻⁴, and MP2 adds the rest. The valence is correlated, with the outer core of groups 1 to 12 and the filled d shell of groups 13 and 14. It isn't extrapolated to a complete basis.", "shared_terms": "Every method's value includes the same spin–orbit shift, from two-component X2C with Boettger's screening, in a split-valence basis, with 30% exact and 70% non-collinear Slater exchange, whose spin part is scaled where a transition metal's spin would otherwise change. In tests that scaling itself lowered a state by up to 0.14 eV (2% of an ionisation energy), and which states had it isn't recorded. The shift can also miss much of a degenerate level's lowering, which matters most in small radicals of heavy metals. Adiabatic values and thresholds are for 0 K, with the same unscaled zero-point energies. Vertical ones have none. An affinity is positive where the anion lies below the neutral.", "neutrals_whose_search_was_refined_in_PBE0-D3(BJ)_in_dft": ["NO"]}, "checks_against_measurements": ["On 24 measured vertical ionisation energies of transition metals' compounds (d⁰ and d¹⁰ halides and oxides, metallocenes and two carbonyls), ωB97M-V is off by a mean of 0.22 eV (2.3%), which passes the limit of 5% that was set beforehand, as do its trends. It had no case like this one, so this counts as unchecked.", "On 23 measured adiabatic ionisation energies of transition metals' compounds (small oxides, carbonyls, Cp compounds and three monofluorides), ωB97M-V is off by a mean of 0.22 eV (2.9%), which passes the limit of 5% that was set beforehand, as do its trends. It had no case like this one, so this counts as unchecked.", "On 36 measured adiabatic electron affinities of transition metals' compounds (mostly oxides and carbonyls, with only two halides), ωB97M-V is off by a mean of 0.20 eV (9.8%), which passes the limit of 12% that was set beforehand, as do its trends. It had no case like this one, so this counts as unchecked.", "On 14 measured vertical detachment energies (two thirds of them of metal halides' closed-shell anions), ωB97M-V is off by a mean of 0.13 eV (2.7%), but that is too few to judge. It gave no value for 1 more. Its mean signed error is -2.0%, and its largest is 0.22 eV. Its differences between related molecules are 17% off, and 5 of the 5 that are clearly not zero have the right sign. The other methods' mean errors are PBE0-D3(BJ) 11.1% on 14, r²SCAN-D4 15.0% on 14, B2GP-PLYP-D3(BJ) 5.4% on 14, CCSD(T) 1.2% on 14.", "On 16 measured thresholds of dissociative ionisation (of halomethanes, three hydrides and three carbonyls), ωB97M-V is off by a mean of 0.25 eV (2.1%), which passes the limit of 3% that was set beforehand, as do its trends. It had no case like this one, so this counts as unchecked.", "Vertical affinities and the other thresholds have no check of their own."], "check_of_the_search": "120 of these molecules, of up to 25 atoms, were drawn at random and calculated again from other starts, with twice the search. Of 63 main-group ones, 59 kept their ionisation energies and adiabatic affinity within 0.05 eV (about 0.5% of an ionisation energy), and in 1 a value changed by over 0.2 eV or only one search found the ion. Of 57 with a transition metal, 54 kept their ionisation energies and adiabatic affinity within 0.05 eV (about 0.5% of an ionisation energy), and in none a value changed by over 0.2 eV or only one search found the ion.", "check_in_a_second_code": "Psi4 1.11 repeated ωB97M-V's single points for 56 small molecules drawn at random, from its own first guess and with no search for the electronic state. Of 99 adiabatic ionisation energies and affinities, 88 agree within 0.02 eV (about 0.2% of an ionisation energy, or 1% of an affinity), and 9 differ by over 0.1 eV. In 8 of those Psi4's total energies are the higher, as they would be if it stopped in a higher state. The median difference is 0.3 meV. ", "doubts": ["One determinant may give only part of the spin–orbit lowering of the free Rh, so thresholds that produce it may be too high.", "One determinant may give only part of the spin–orbit lowering of the free Rh⁺, so thresholds that produce it may be too high.", "One determinant may give only part of the spin–orbit lowering of the free Rh⁻, so thresholds that produce it may be too high.", "Some of these results are doubtful; see the notes after them."], "ionisation": {"vertical_ionisation_energy": {"eV": {"ωB97M-V": 8.0, "PBE0-D3(BJ)": 8.07, "r²SCAN-D4": 8.18, "B2GP-PLYP-D3(BJ)": 9.27, "CCSD(T)": 8.28}, "agreement": "They agree on its sign, and span 1.27 eV (16% of ωB97M-V's).", "of_which_eV": {"spin–orbit": -0.04}}, "adiabatic_ionisation_energy": {"eV": {"ωB97M-V": 7.81, "PBE0-D3(BJ)": 7.9, "r²SCAN-D4": 8.05, "B2GP-PLYP-D3(BJ)": 8.29, "CCSD(T)": 8.17}, "agreement": "They agree on its sign, and span 0.48 eV (6% of ωB97M-V's).", "of_which_eV": {"zero-point": 0.03, "spin–orbit": 0.0}}, "the_ion's_relaxation_from_the_neutral's_structure_in_ωB97M-V_eV": -0.26, "the_orbital_that_is_emptied_in_ωB97M-V": {"percent_on": {"Rh 4d": 71, "Rh 5s": 16, "N 2s": 5}, "rms_radius_Å": 1.3, "without_that_electron_it_is_a": "doublet"}}, "attachment": {"vertical_electron_affinity": {"eV": {"ωB97M-V": 0.65, "PBE0-D3(BJ)": 0.9, "r²SCAN-D4": 1.03, "B2GP-PLYP-D3(BJ)": 0.8, "CCSD(T)": 0.81}, "agreement": "They agree on its sign, and span 0.38 eV (58% of ωB97M-V's).", "of_which_eV": {"spin–orbit": 0.01}}, "adiabatic_electron_affinity": {"eV": {"ωB97M-V": 0.74, "PBE0-D3(BJ)": 0.95, "r²SCAN-D4": 1.1, "B2GP-PLYP-D3(BJ)": 0.42, "CCSD(T)": 0.97}, "agreement": "They agree on its sign, and span 0.68 eV (92% of ωB97M-V's).", "of_which_eV": {"zero-point": 0.01, "spin–orbit": 0.0}}, "anion's_vertical_detachment_energy": {"eV": {"ωB97M-V": 0.78, "PBE0-D3(BJ)": 1.03, "r²SCAN-D4": 1.18, "B2GP-PLYP-D3(BJ)": 0.6, "CCSD(T)": 1.04}, "agreement": "They agree on its sign, and span 0.58 eV (74% of ωB97M-V's).", "of_which_eV": {"spin–orbit": 0.01}}, "the_ion's_relaxation_from_the_neutral's_structure_in_ωB97M-V_eV": -0.08, "the_extra_electron's_orbital_in_the_relaxed_anion_in_ωB97M-V": {"percent_on": {"Rh 5s": 65, "N 2p": 6, "Rh 4d": 4, "beyond the free atoms' filled and partly filled shells": 17}, "rms_radius_Å": 2.4, "without_that_electron_it_is_a": "singlet"}}, "breaking": {"a_threshold_is": "The least energy that an electron has to bring, for two parts at rest in their lowest forms. An ion can appear later than that, since no barrier or rate of breaking is calculated, and attachment happens only at the molecule's resonances, which aren't calculated either. A negative threshold means that the step gives out energy. To break a bond into neutrals or an ion pair, an electron usually has to excite the molecule first, which can take several eV more than the energy given. Only the breaks that are listed were calculated, and another, such as one within a ligand or the loss of H2 or HX, may need less.", "breaks": [{"parts": [{"species": "Rh", "name": "rhodium atom", "spins": {"Rh": "quartet", "Rh⁺": "triplet", "Rh⁻": "triplet"}, "in_ωB97M-V_eV": {"adiabatic ionisation energy": 7.11, "adiabatic electron affinity": 1.0}}, {"species": "NO", "name": "nitric oxide", "spins": {"NO": "doublet", "NO⁺": "singlet", "NO⁻": "triplet"}, "in_ωB97M-V_eV": {"adiabatic ionisation energy": 9.35, "adiabatic electron affinity": 0.11}}], "thresholds": [{"bond dissociation energy at 0 K": "Rh(NO) → Rh + NO", "eV": {"ωB97M-V": 2.25, "PBE0-D3(BJ)": 2.43, "r²SCAN-D4": 2.95, "B2GP-PLYP-D3(BJ)": 3.29, "CCSD(T)": 2.79}, "agreement": "They agree on its sign, and span 1.04 eV (46% of ωB97M-V's).", "of_which_eV": {"zero-point": -0.04, "spin–orbit": -0.07}}, {"dissociative ionisation": "e⁻ + Rh(NO) → Rh⁺ + NO + 2 e⁻", "eV": {"ωB97M-V": 9.36, "PBE0-D3(BJ)": 9.95, "r²SCAN-D4": 10.66, "B2GP-PLYP-D3(BJ)": 10.69, "CCSD(T)": 10.23}, "agreement": "They agree on its sign, and span 1.33 eV (14% of ωB97M-V's).", "of_which_eV": {"zero-point": -0.04, "spin–orbit": -0.08}, "dissociation_energy_of_Rh(NO)⁺_into_these_in_ωB97M-V_eV": 1.55}, {"dissociative ionisation": "e⁻ + Rh(NO) → Rh + NO⁺ + 2 e⁻", "eV": {"ωB97M-V": 11.6, "PBE0-D3(BJ)": 12.0, "r²SCAN-D4": 12.54, "B2GP-PLYP-D3(BJ)": 12.63, "CCSD(T)": 12.0}, "agreement": "They agree on its sign, and span 1.03 eV (9% of ωB97M-V's).", "of_which_eV": {"zero-point": -0.01, "spin–orbit": -0.07}, "dissociation_energy_of_Rh(NO)⁺_into_these_in_ωB97M-V_eV": 3.79}, {"dissociative attachment": "e⁻ + Rh(NO) → Rh⁻ + NO", "eV": {"ωB97M-V": 1.25, "PBE0-D3(BJ)": 1.51, "r²SCAN-D4": 1.94, "B2GP-PLYP-D3(BJ)": 2.32, "CCSD(T)": 1.65}, "agreement": "They agree on its sign, and span 1.07 eV (86% of ωB97M-V's).", "of_which_eV": {"zero-point": -0.04, "spin–orbit": -0.08}, "dissociation_energy_of_Rh(NO)⁻_into_these_in_ωB97M-V_eV": 1.99}, {"dissociative attachment": "e⁻ + Rh(NO) → Rh + NO⁻", "eV": {"ωB97M-V": 2.14, "PBE0-D3(BJ)": 2.23, "r²SCAN-D4": 2.65, "B2GP-PLYP-D3(BJ)": 3.23, "CCSD(T)": 2.78}, "agreement": "They agree on its sign, and span 1.09 eV (51% of ωB97M-V's).", "of_which_eV": {"zero-point": -0.08, "spin–orbit": -0.07}, "dissociation_energy_of_Rh(NO)⁻_into_these_in_ωB97M-V_eV": 2.88}, {"ion pair": "e⁻ + Rh(NO) → Rh⁺ + NO⁻ + e⁻", "eV": {"ωB97M-V": 9.25, "PBE0-D3(BJ)": 9.75, "r²SCAN-D4": 10.36, "B2GP-PLYP-D3(BJ)": 10.63, "CCSD(T)": 10.22}, "agreement": "They agree on its sign, and span 1.38 eV (15% of ωB97M-V's).", "of_which_eV": {"zero-point": -0.08, "spin–orbit": -0.07}}]}], "notes": ["In ωB97M-V the lowest dissociative ionisation here is e⁻ + Rh(NO) → Rh⁺ + NO + 2 e⁻, at 9.36 eV. It's the lowest in the other methods too.", "In ωB97M-V the lowest dissociative attachment here is e⁻ + Rh(NO) → Rh⁻ + NO, at 1.25 eV. It's the lowest in the other methods too."]}, "structures": [{"species": "Rh(NO)", "spin": "singlet", "spins_relaxed": ["singlet", "triplet"], "starts_relaxed": {"by the learned potential": 14, "by DFT": 10}, "in_ωB97X-D3(BJ)": {"parts": [{"part": "Rh", "count": 1, "Hirshfeld_charge_e": 0.15}, {"part": "NO", "count": 1, "distances_Å": {"Rh–N": 1.69}, "Hirshfeld_charge_e": -0.15}], "zero_point_energy_eV": 0.17, "harmonic_wavenumbers_cm⁻¹": "147 708 1890", "atoms_Å": "Rh 0.000 0.000 0.000; N -1.085 -1.163 -0.569; O -1.631 -2.178 -0.461"}}, {"species": "Rh(NO)⁺", "spin": "doublet", "⟨S²⟩_in_ωB97M-V": 0.78, "spins_relaxed": ["doublet", "quartet"], "starts_relaxed": {"by the learned potential": 28, "by DFT": 9}, "in_ωB97X-D3(BJ)": {"parts": [{"part": "Rh", "count": 1, "Hirshfeld_charge_e": 0.7, "Hirshfeld_spin": 1.09}, {"part": "NO", "count": 1, "distances_Å": {"Rh–N": 1.742}, "Hirshfeld_charge_e": 0.3, "Hirshfeld_spin": -0.09}], "zero_point_energy_eV": 0.196, "harmonic_wavenumbers_cm⁻¹": "215 218 575 2151", "atoms_Å": "Rh 0.000 0.000 0.000; N -1.046 -1.352 -0.339; O -1.711 -2.213 -0.558"}}, {"species": "Rh(NO)⁻", "spin": "doublet", "⟨S²⟩_in_ωB97M-V": 0.77, "starts_relaxed": {"by the learned potential": 14, "by DFT": 5}, "in_ωB97X-D3(BJ)": {"parts": [{"part": "Rh", "count": 1, "Hirshfeld_charge_e": -0.56, "Hirshfeld_spin": 0.8}, {"part": "NO", "count": 1, "distances_Å": {"Rh–N": 1.692}, "Hirshfeld_charge_e": -0.44, "Hirshfeld_spin": 0.2}], "zero_point_energy_eV": 0.162, "harmonic_wavenumbers_cm⁻¹": "250 729 1637", "atoms_Å": "Rh 0.000 0.000 0.000; N -1.124 -1.081 -0.656; O -1.585 -2.164 -0.433"}}], "notes_on_the_results": {"doubts": ["ωB97M-V is 0.97 eV from CCSD(T) for e⁻ + Rh(NO) → Rh⁺ + NO⁻ + e⁻ (and over 0.35 eV for the adiabatic ionisation energy and 5 more thresholds), so the main value is unsure.", "CCSD(T) is unsure, since its triples move it by 1.21 eV for e⁻ + Rh(NO) → Rh⁺ + NO + 2 e⁻ (and over 0.6 eV for 5 more thresholds).", "The double hybrid lies 1.10 eV outside the other functionals' range for the vertical ionisation energy. Either side may be wrong, as where one determinant describes a species badly.", "In the reference determinant of CCSD(T), Rh(NO)⁺ is a mixture of spins (⟨S²⟩ is 0.92, against 0.75 for a pure doublet), which makes CCSD(T) less sure.", "In the reference determinant of B2GP-PLYP-D3(BJ), Rh(NO)⁻ is a mixture of spins (⟨S²⟩ is 1.03, against 0.75 for a pure doublet), which makes B2GP-PLYP-D3(BJ) less sure.", "The doublet of Rh lies too close to its quartet to be sure of its spin.", "In the reference determinant of B2GP-PLYP-D3(BJ), Rh(NO)⁺ at the neutral's structure is a mixture of spins (⟨S²⟩ is 1.26, against 0.75 for a pure doublet), which makes B2GP-PLYP-D3(BJ) less sure.", "In B2GP-PLYP-D3(BJ), Rh(NO)⁺ at the neutral's structure slid away from the electronic state that it started in.", "In the reference determinant of CCSD(T), Rh(NO)⁻ at the neutral's structure is a mixture of spins (⟨S²⟩ is 1.16, against 0.75 for a pure doublet), which makes CCSD(T) less sure.", "In B2GP-PLYP-D3(BJ) the vertical affinity is above the adiabatic one, by up to 0.39 eV in electronic energy, which a method's own lowest structures and states couldn't give. These are single points on ωB97X-D3(BJ)'s, so at least one of the two values is poor there."]}, "run_times": ["search over shapes, conformers and spins, with the learned potential OrbMol-v2 (3 atoms): 14 s on 4 vCPUs (AMD EPYC).", "ωB97X-D3(BJ) relaxations of a neutral species, with its vibrations, and its single points in four functionals and with spin–orbit coupling, and its ions at that structure, its Hartree–Fock orbitals and its dipole in small fields, in PySCF, 3 runs (1 to 3 atoms): 32 to 423 s each on 4 vCPUs (AMD EPYC).", "CCSD(T) in a quadruple-zeta basis, in PySCF, 6 runs (3 atoms): 58 to 406 s each on 8 vCPUs (AMD EPYC, Intel Xeon).", "search over the ions' shapes, conformers and spins, with the learned potential OrbMol-v2 (3 atoms): 17 s on 4 vCPUs (AMD EPYC).", "ωB97X-D3(BJ) relaxations of a cation, with its vibrations, and its single points in four functionals and with spin–orbit coupling, in PySCF, 3 runs (1 to 3 atoms): 20 to 219 s each on 4 vCPUs (AMD EPYC).", "ωB97X-D3(BJ) relaxations of an anion, with its vibrations, and its single points in four functionals and with spin–orbit coupling, in PySCF, 3 runs (1 to 3 atoms): 55 to 336 s each on 4 vCPUs (AMD EPYC).", "CCSD(T) in a quadruple-zeta basis, in PySCF, 6 runs (1 to 2 atoms): 9 to 63 s each on 4 vCPUs (AMD EPYC).", "a repeat of a neutral's Hartree–Fock orbitals, in PySCF (3 atoms): 9 s on 16 vCPUs (AMD EPYC)."]}